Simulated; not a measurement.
{"material": "amorphous SrTiO₃", "defect": "Nb in place of Ti", "method": "These results are calculated by density functional theory, in the hybrid HSE06 unless a key names another functional. The film is modelled by 6 periodic cells, with no surface, which were chosen from 8 for a low energy and a wide gap. First the learned potential PET-MAD-S 1.6 quenched them from the melt at about 60 K/ps, with springs to keep hot anions from pairing. r²SCAN then aged each by keeping whichever of over 100 local disturbances lowered it, and r²SCAN+rVV10 relaxed it to zero stress. Plain r²SCAN then relaxed its atoms once more. Each site is a random Ti atom of a cell. The film only relaxes about the defect, and isn't melted or annealed with it, so an impurity that was there during growth may be bonded otherwise. Our plane-wave PAW DFT code relaxed each charge at fixed volume and spin, first in r²SCAN (500 eV) from distorted starts and from the neighbouring charges' structures, and then in HSE06 (450 eV) from the best of those, at Γ. Spin–orbit coupling and zero-point motion are left out. Charged cells have Kumagai and Oba's correction, and vertical levels that of Gake et al., both in our own code, with the film's dielectric constants from perturbation theory in r²SCAN, at Γ in one to three of its cells.", "known_error": "In our tests, mostly on vacancies, H and main-group guests in oxides and nitrides, a site's thermodynamic level in HSE06 moved by 0.05 eV in VASP at the same structures (root mean square), by 0.2 in a cell four times as large, and by 0.2 with 60% more starts, which moved a mean of six sites by 0.1. Most hardly moved, and a few by 1 eV or more. Those starts moved HSE06's vertical levels by 0.4 eV, and formation energies in both HSE06 and r²SCAN by 0.2, apart from two sites in Si₃N₄. Where we compared them, HSE06's gaps of such cells lay from about 1.5 eV under measured ones (SiO₂ and AlN) to about 1 over (Nb₂O₅), so whether a level near an edge is in a real film's gap isn't settled.", "check_against_measurements": "In HSE06, eleven vertical levels in amorphous oxides were 0.9 eV from measured absorption, photoemission and detrapping energies (root mean square), which misses our bar of 0.6, though an absorption also has the attraction that these leave out. The error in a change was 1.2 eV, against 2.1 for predicting none. HSE06's thermodynamic levels in two silicate glasses failed against redox potentials in melts: under 80% of pairs were in order, and changes were worse than predicting none. A melt compensates each charge and these cells don't, and the errors follow the defect's charge, by about 1 eV for each unit.", "definitions": "A level is the Fermi level at which two relaxed charges are equal in energy, whatever barrier lies between them. A vertical level keeps the atoms of its first charge, and has no attraction between electron and hole. Each method's edges are its own highest filled and lowest empty levels of the same cell with nothing added. They can be tail states, and they and the film's own traps can lie on the miscoordinated atoms that a fast quench leaves. U is the level at which a charge gains an electron less that at which it loses one. It is given only at sites where every carrier is on or beside the defect, and the spin on the Nb changes in both steps with no bond between anions made or broken, so its mean needn't be the difference of the mean levels. A carrier counts as spread if under about half of it lies in a sphere of 15 atoms' volume. So small a cell can't hold a shallow, hydrogen-like state. A state with no unpaired electron is spin-restricted. Each method has its own state of each charge, which is the lowest that it found, except that one with a spread carrier has to be 0.7 eV lower to count, and one with a carrier trapped elsewhere 0.5 eV. Charges that weren't tried can be lower, as the film itself can trap further carriers. A bond is any contact within 0.45 Å of the covalent radii's sum that no third atom bridges at over 80°. Formation energies have the Fermi level at the method's own valence edge, and exchange atoms with bcc Nb and ω-Ti. They leave out what the glass itself gained, where undoing the defect shows a gain. If the Nb held all the change, its formal valence would be the charge plus 4. An atom's spin or share is that in its Voronoi cell.", "charges_tried": ["+1", "0", "−1"], "site": "4 of 6", "place_angstrom": [11.67, 9.97, 3.46], "bonds_of_the_Ti_that_was_there_in_r2scan": "O at 1.82, O at 1.82, O at 1.89, O at 1.95, O at 2.09 Å", "the_host_cells_atoms_by_number_of_bonds_in_r2scan": {"O": {"2": 1, "3": 5, "4": 33, "5": 22, "6": 2}, "Sr": {"6": 5, "7": 6, "8": 7, "9": 2, "11": 1}, "Ti": {"5": 8, "6": 13}}, "structure_before_relaxing_made_from_the_r2scan_host": {"lattice_angstrom": [[11.623, 0.086, 0.203], [0.08, 11.155, -0.234], [0.199, -0.234, 11.164]], "positions_angstrom": {"O1": [11.11, 8.14, 3.81], "O2": [3.4, 0.65, 3.55], "O3": [3.21, 3.46, 8.65], "O4": [3.97, 2.57, 1.75], "O5": [3.68, 6.94, 3.27], "O6": [11.49, 10.85, 5.06], "O7": [1.55, 6.43, 5.13], "O8": [6.95, 2.61, 6.33], "O9": [7.47, 6.14, 0.04], "O10": [7.49, 2.05, 10.64], "O11": [10.13, 10.28, 2.56], "O12": [7.24, 10.14, 2.81], "O13": [3.81, 10.5, 0.5], "O14": [6.5, 9.75, 10.36], "O15": [1.1, 6.54, 2.18], "O16": [7.29, 4.49, 8.95], "O17": [10.37, 5.46, 4.07], "O18": [10.84, 2.61, 5.48], "O19": [9.62, 5.87, 9.47], "O20": [6.92, 5.01, 4.86], "O21": [10.44, 7.16, 7.26], "O22": [8.85, 0.82, 4.83], "O23": [1.67, 3.46, 6.58], "O24": [8.97, 4.5, 6.59], "O25": [1.11, 10.82, 2.01], "O26": [4.11, 9.79, 8.97], "O27": [4.5, 1.27, 10.24], "O28": [3.69, 7.41, 7.59], "O29": [6.47, 0.23, 7.85], "O30": [5.44, 8.29, 1.17], "O31": [1.37, 2.44, 2.83], "O32": [5.07, 9.1, 5.41], "O33": [5.28, 3.84, 10.75], "O34": [1.53, -1.08, 10.09], "O35": [9.07, 6.86, 1.97], "O36": [2.56, 4.17, 11.43], "O37": [2.23, 0.94, 8.79], "O38": [6.06, 7.23, 9.67], "O39": [6.73, 4.07, 1.74], "O40": [2.04, 1.56, 0.28], "O41": [11.88, 12.34, 7.32], "O42": [1.95, 9.81, 7.21], "O43": [1.0, 7.49, 8.68], "O44": [10.41, 7.88, -0.2], "O45": [7.34, 1.69, 2.69], "O46": [6.11, 0.27, 5.12], "O47": [1.86, 9.1, 3.93], "O48": [3.98, 2.0, 6.27], "O49": [5.12, 4.59, 7.12], "O50": [0.36, 3.55, 9.21], "O51": [10.92, 9.75, 8.68], "O52": [8.57, 8.22, 9.12], "O53": [8.54, 11.24, 0.61], "O54": [9.89, 2.08, 2.1], "O55": [6.88, 7.75, 4.09], "O56": [3.34, 7.62, 10.31], "O57": [10.95, 5.43, 1.13], "O58": [10.36, 1.29, 10.52], "O59": [9.04, 1.12, 7.44], "O60": [7.16, 6.52, 7.28], "O61": [9.22, 3.81, 11.27], "O62": [7.91, 9.56, 5.97], "O63": [3.8, 4.24, 4.76], "Sr64": [2.61, 4.55, 2.73], "Sr65": [7.93, 8.8, 0.78], "Sr66": [4.36, 5.59, 9.25], "Sr67": [5.87, 0.79, 0.88], "Sr68": [6.24, 6.29, 2.4], "Sr69": [6.28, 8.84, 7.84], "Sr70": [0.44, 8.44, 6.09], "Sr71": [8.75, 7.08, 5.44], "Sr72": [4.78, 6.62, 5.5], "Sr73": [5.73, 2.47, 8.61], "Sr74": [0.3, 2.85, 11.68], "Sr75": [4.07, -0.26, 6.91], "Sr76": [9.58, 3.28, 8.81], "Sr77": [4.07, 9.48, 2.87], "Sr78": [11.09, 10.5, 0.31], "Sr79": [11.42, 5.0, 6.3], "Sr80": [5.34, 2.36, 4.06], "Sr81": [8.9, 3.42, 4.0], "Sr82": [13.21, 1.59, 5.3], "Sr83": [8.6, 10.82, 9.1], "Sr84": [1.09, 6.52, -0.32], "Ti85": [5.09, 8.64, 10.75], "Ti86": [7.66, 6.33, 9.13], "Ti87": [6.98, 4.16, 0.04], "Ti88": [10.41, 7.78, 8.99], "Ti89": [8.44, 0.3, 2.99], "Ti90": [7.17, 4.59, 6.58], "Ti91": [0.86, 10.81, 8.22], "Ti92": [10.32, 1.08, 6.12], "Ti93": [1.6, 2.68, 8.3], "Ti94": [2.65, 8.35, 8.69], "Ti95": [6.72, 9.48, 4.64], "Ti96": [7.35, 0.8, 6.34], "Ti97": [3.55, 3.05, 0.04], "Ti98": [3.61, 3.7, 6.47], "Ti99": [8.92, 1.93, 0.59], "Ti100": [10.75, 6.55, 2.76], "Ti101": [1.93, 7.31, 3.64], "Ti102": [9.43, 5.97, 0.23], "Ti103": [2.33, 1.12, 2.14], "Ti104": [3.28, 11.07, 10.12], "Nb105": [11.67, 9.97, 3.46]}}, "gap_in_hse06_ev": 4.8, "gap_in_r2scan_ev": 3.43, "levels": [{"charges": "+1/0", "above_valence_edge_in_hse06_ev": 3.95, "below_conduction_edge_in_hse06_ev": 0.85, "above_valence_edge_in_r2scan_ev": 3.16}, {"charges": "0/−1", "above_valence_edge_in_hse06_ev": 4.37, "below_conduction_edge_in_hse06_ev": 0.43, "above_valence_edge_in_r2scan_ev": 3.58}], "vertical_levels": [{"from_charge": "0", "to_charge": "+1", "above_valence_edge_in_hse06_ev": 2.68, "below_conduction_edge_in_hse06_ev": 2.11}, {"from_charge": "−1", "to_charge": "0", "above_valence_edge_in_hse06_ev": 3.18, "below_conduction_edge_in_hse06_ev": 1.61}], "u_by_charge_in_hse06_ev": {"0": 0.42}, "states_in_hse06": [{"charge": "+1", "unpaired_electrons": 0, "lowest_of_the_charges_tried_at_fermi_levels": "below 3.95 eV", "formation_energy_in_r2scan_ev": -0.86, "correction_included_in_hse06_ev": 0.18, "bonds_of_the_added_Nb": "O at 1.84, O at 1.84, O at 1.89, O at 1.95, O at 2.09 Å", "unpaired_electrons_tried_in_either_method": [0], "starts": {"HSE06": 1, "r²SCAN": 7}, "largest_force_ev_per_angstrom": 0.037, "relaxed_positions_of_atoms_that_moved_over_0.15_angstrom": {"Sr70": [0.57, 8.31, 6.15]}}, {"charge": "0", "unpaired_electrons": 1, "carriers": "on or beside the defect", "lowest_of_the_charges_tried_at_fermi_levels": "above 3.95 eV and below 4.37 eV", "formation_energy_in_r2scan_ev": 2.3, "bonds_of_the_added_Nb": "O at 1.90, O at 1.92, O at 1.96, O at 2.02, O at 2.21 Å", "atoms_with_most_spin": [{"atom": "Nb105", "spin": 0.67}], "unpaired_electrons_tried_in_either_method": [1], "starts": {"HSE06": 1, "r²SCAN": 8}, "largest_force_ev_per_angstrom": 0.035, "relaxed_positions_of_atoms_that_moved_over_0.15_angstrom": {"O1": [10.95, 8.1, 3.89], "O11": [10.01, 10.17, 2.36]}}, {"charge": "−1", "unpaired_electrons": 0, "carriers": "on or beside the defect", "lowest_of_the_charges_tried_at_fermi_levels": "above 4.37 eV", "formation_energy_in_r2scan_ev": 5.89, "correction_included_in_hse06_ev": 0.02, "bonds_of_the_added_Nb": "O at 1.87, O at 1.88, O at 2.04, O at 2.09, O at 2.21 Å", "other_minima": [{"uncorrected_energy_over_this_in_hse06_ev": -0.31, "unpaired_electrons": 2, "carriers": "some trapped elsewhere in the film"}], "unpaired_electrons_tried_in_either_method": [0, 2], "starts": {"HSE06": 2, "r²SCAN": 11}, "largest_force_ev_per_angstrom": 0.029, "relaxed_positions_of_atoms_that_moved_over_0.15_angstrom": {"O1": [10.91, 8.01, 4.07], "O7": [1.59, 6.55, 5.25], "O11": [10.12, 10.18, 2.42], "O15": [0.97, 6.11, 2.54], "O17": [10.18, 5.41, 4.08], "O31": [1.47, 2.55, 2.78], "O43": [1.02, 7.49, 8.86], "O47": [1.85, 9.15, 4.1], "Sr64": [2.84, 4.6, 2.65], "Sr68": [6.46, 6.34, 2.41], "Sr77": [3.92, 9.49, 2.8], "Sr84": [1.11, 6.92, 0.05], "Ti97": [3.51, 3.09, -0.11], "Ti103": [2.45, 1.29, 2.06], "Nb105": [11.77, 9.89, 3.28]}}]}